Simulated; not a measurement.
{"formula": "C2H12F6N6Zr", "space_group": "P-1", "property": "effective masses", "method": {"name": "r²SCAN+rVV10 without spin–orbit coupling or phonons, as the bare bands' conductivity masses, averaged over each edge's carriers at 300 K", "program": "The DFT code and BoltzTraP2 26.3.1"}, "notes": ["A carrier's mass is the harmonic mean over directions.", "The distance to the next band is the least at one k-point, among the states within 0.1 eV of the edge.", "A density-of-states mass gives the effective density of states at 300 K, and can lie under the conductivity mass where a band isn't parabolic.", "Values are capped at 50 mₑ. A heavier mass is only rough, and the interpolation's noise can make it far too light.", "Coordinates of k are in the reciprocal axes of the conventional cell.", "The remaining notes are on the crystal's structure and ground state.", "In a crystal of molecules, the gap in r²SCAN+rVV10 was typically 35 to 45% narrower than by G₀W₀ in our tests."], "caution": "The crystal's structure or ground state is in some doubt; see the notes after the results.", "values": {"electron_mass_mₑ": "over 50", "electron_masses_by_direction_mₑ": {"at 19° from the normal to the ab plane": "over 50", "at 8° from a": "over 50", "at 21° from [01−1]": "over 50"}, "electron_density_of_states_mass_mₑ": 26, "effective_density_of_conduction_states_at_300_K_per_cm3": 3.3e+21, "conduction_bottom_at": "Γ", "distance_to_the_next_conduction_band_eV": 0.0, "hole_mass_mₑ": 9.7, "hole_masses_by_direction_mₑ": {"at 20° from the normal to the bc plane": 4.2, "at 10° from [011]": 22, "at 20° from [01−1]": 39}, "hole_density_of_states_mass_mₑ": 11, "effective_density_of_valence_states_at_300_K_per_cm3": 9e+20, "valence_top_at": "zone-boundary point k = (−0.5, 0.5, 0.5)", "distance_to_the_next_valence_band_eV": 0.0}, "structure": {"cell": {"a": 8.028, "b": 8.363, "c": 9.782, "alpha": 103.09, "beta": 108.13, "gamma": 118.72}, "sites": [["Zr", "2i", -0.0072, 0.3427, 0.3322], ["C", "2i", 0.2249, 0.35, 0.9236], ["C", "2i", 0.3376, 0.0413, 0.3418], ["N", "2i", 0.213, 0.9954, 0.4107], ["N", "2i", 0.1894, 0.2127, 0.9791], ["N", "2i", 0.1968, 0.4908, 0.9807], ["N", "2i", 0.2902, 0.3481, 0.8139], ["N", "2i", 0.3891, 0.9183, 0.2919], ["N", "2i", 0.4031, 0.2065, 0.3174], ["H", "2i", 0.1792, 0.0934, 0.4489], ["H", "2i", 0.1781, 0.8823, 0.4442], ["H", "2i", 0.1145, 0.2025, 0.0467], ["H", "2i", 0.1906, 0.0934, 0.9291], ["H", "2i", 0.1841, 0.5082, 0.0821], ["H", "2i", 0.2724, 0.2196, 0.7552], ["H", "2i", 0.2952, 0.4397, 0.761], ["H", "2i", 0.2503, 0.6095, 0.9535], ["H", "2i", 0.3384, 0.7923, 0.3111], ["H", "2i", 0.4841, 0.029, 0.7303], ["H", "2i", 0.4021, 0.3172, 0.3842], ["H", "2i", 0.4891, 0.7516, 0.7242], ["F", "2i", -0.0876, 0.1782, 0.107], ["F", "2i", 0.1004, 0.6445, 0.4784], ["F", "2i", 0.1961, 0.9534, 0.7026], ["F", "2i", 0.233, 0.5396, 0.2973], ["F", "2i", 0.2825, 0.6794, 0.7819], ["F", "2i", 0.2327, 0.3544, 0.4937]], "relaxed_in": "r²SCAN+rVV10", "starting_structure": "a calculated one from the Materials Project"}, "ground_state": {"method": "r²SCAN+rVV10", "program": "dft", "energy_above_hull_meV_per_atom": 0, "magnetic_order": "none"}, "notes_on_the_results": {"notes": ["Electrons, whose edge lies at Γ: 53 mₑ at 19° from the normal to the ab plane, 71 at 8° from a and 210 at 21° from [01−1], with a harmonic mean of 80. Their density-of-states mass, with all bands and valleys, is 25.9 mₑ. At the edge's own wavevector, the next band lies 0.05 eV higher. Among the states within 0.1 eV of the edge, that vertical distance falls to zero.", "The remaining notes are on the crystal's structure and ground state.", "The crystal's relaxation moved far from the starting structure."], "on_the_method": {"known_error": "We have no test on crystals of molecules or on bands as narrow as its electrons' and holes', whose masses depend strongly on the functional, and whose real carriers often hop as small polarons."}}, "run_times": {"this_property": ["r²SCAN+rVV10 single point with band energies, 5 runs (54 atoms, 3×3×3 k-mesh): from 25 s (bands at 61 k-points) to 93 s (bands at 299 k-points) on 16 vCPUs (Intel Xeon), summing to 4.8 min.", "BoltzTraP2, band interpolation and Boltzmann transport (54 atoms, 9 bands, 489 irreducible k-points): 6 s on 4 vCPUs (AMD EPYC).", "Together these used 77 vCPU-minutes."]}}